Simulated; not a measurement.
{"defect": "Cl in place of O", "place": "7.3 Å from the electrode's outer plane at interface 1, in the orthorhombic Hf₀.₅Zr₀.₅O₂", "stack": "orthorhombic Hf₀.₅Zr₀.₅O₂ between TiN(111) electrodes with 5.6 more O per nm²", "series": ["Cl in place of O, in a stack of orthorhombic Hf₀.₅Zr₀.₅O₂ between TiN(111) electrodes with 5.6 more O per nm², by its depth", "Impurities in place of O in the middle of the oxide, in a stack of orthorhombic Hf₀.₅Zr₀.₅O₂ between TiN(111) electrodes with 5.6 more O per nm², by the element", "Cl in place of O in the middle of the oxide, for orthorhombic Hf₀.₅Zr₀.₅O₂ between electrodes, by the electrode"], "model": "The clean cell has 374 atoms and an area of 160 Å², with sides of 15.2 and 10.5 Å. It repeats the electrode and the oxide with no vacuum, so it's a shorted capacitor with two interfaces, whose outer planes of metal are 18.1 Å apart. The electrode is 7 atomic planes of rock-salt TiN(111), ending in Ti. It's strained by +1.6% and +1.3% in the plane, to fit the oxide, which has r²SCAN's lattice. The oxide has 9 O atoms beyond its formula for each interface. Its interior is polarised across the layers, from interface 2 towards interface 1, and its planes of Hf and Zr alternate. From interface 1 to 2, its planes of 12 cations have 20, 24, 25, 24, 24, 24 and 21 O atoms before, between and after them. The oxide's first layer at interface 1 is polarised the other way, which makes a head-to-head wall about 5 Å in, with an extra O atom. The learned potential PET-MAD annealed its faces from 2200 K, with springs that kept the electrode whole and the layers from mixing. r²SCAN took the lowest of 3 such stacks, tried 14 local disturbances on it (none of the last round lowered it by over 0.06 eV), and relaxed its atoms and period. It is one model, and a real interface has many structures. The Zr atoms at the head-to-head wall can trap electrons, which then count in the charge state of a defect beside them.", "method": "Plane-wave PAW DFT, with waves that fade out about a cutoff of 510 eV and end at 561, a shifted 2×2×1 k-mesh and 0.2 eV of Gaussian smearing, extrapolated to none. The meta-GGA r²SCAN and the screened hybrid HSE06 each relaxed all the atoms, and the meta-GGA LAK is a single point on r²SCAN's structures. Each functional's last run had a search for lower electronic states, and a free spin unless a note says otherwise. A hybrid gives the oxide the widest gap of these, and is the least suited to the metal. The learned potential PET-MAD relaxed 27 starts at this site. r²SCAN relaxed 3 of the resulting forms, and then the lowest with its ions moved as for a higher and a lower charge. HSE06 began from r²SCAN's lowest, from any near rival of another charge, and with those moves if a level lay near the Fermi level. Before r²SCAN's lowest form was chosen, another learned potential relaxed 64 distortions of the best so far, and r²SCAN relaxed 3 of the new forms that it gave. The lattice is the clean stack's. Every formation energy includes r²SCAN's step to a 4×4×1 mesh, which is +0.01 eV. The oxide's band edges are its bulk's in the same functional, lined up by the potential at its inner atoms. The cell is neutral, so any charge on the defect comes from the electrodes, whose Fermi level sets it. Every value is for this cell's 6.3 × 10¹³ defects per cm², with no correction to a lone defect. Inside the oxide that density favours smaller charges, lowers a positive defect's levels and raises a negative one's. No value has vibrations or temperature.", "known_errors": "Against 10 measured barriers for electrons, in stacks with stoichiometric interfaces, HSE06 was 1.34 eV off on average (42% of their size), mostly too low. That failed our check, as it did no better between like cases than predicting no change. Against 8 measured barriers for electrons, in stacks with oxidised interfaces, HSE06 was 0.80 eV off on average (25% of their size), mostly too low. That failed our check, as it did no better between like cases than predicting no change. A defect's shift of the barrier had the measured sign in 9 of 9 cases in HSE06, as a median over sites, though 7 of those medians were under 0.1 eV. No formation energy or size of a shift was checked. Where this model's barriers differ from a real gate's, a defect inside the oxide can take another charge there, and its energy differs by about its charge times that. In r²SCAN, doubling the cell's area (at one k-point) lowered the formation energies of charged defects inside the oxide by 0.07 to 0.21 eV in HfO₂ (four cases, averaging 3.5% of their mean size) and by 0.4 to 0.5 eV in SiO₂ (three, 23%). It moved two in amorphous Al₂O₃ by −0.1 and +0.7 eV, the second of which had rebuilt the small cell's glass, and two at an interface by up to 0.06 eV. A harder search, from other random starts, agreed within 0.02 eV in 22 of 23 sampled cases, and lowered one O vacancy in a glass by 1.4 eV (23%). Both used only PET-MAD. Further starts from another learned potential lowered 5 of 50 cases by over 0.1 eV, by a median of 0.4 eV (19%) and up to 4.8, and the method says whether this case had those. No search annealed, so a lower form can still be missed, above all in a glass.", "notes": ["In LAK and r²SCAN the oxide's inner atoms hold a little charge at the Fermi level, in the tails of the electrode's states or in states of their own.", "The clean oxide has filled states of its own in its gap, 1.1 eV under the Fermi level in r²SCAN.", "With a free spin HSE06 makes a false magnet of this electrode (0.19 μB on its average atom), which its values here include.", "In HSE06 the spins of far atoms differ from the clean stack's, which adds noise to that energy."], "conventions": "A formation energy exchanges atoms with Cl₂ molecules and O₂ molecules. Edges and peaks count from the Fermi level, and the near atoms' places from the defect, with z rising through the oxide from interface 1 to 2. The barrier runs from the Fermi level to the oxide's conduction edge, and HSE06's is for its own relaxed stack. The bands' shift fades towards a far electrode because the two are shorted. A peak is one in the density of Kohn–Sham states on the oxide's atoms near the defect, between −5 and +2.8 eV, and isn't a charge transition level. An orbital of both spins that lay wholly on those atoms would count as two states. The defect's charge state counts from the clean site, and is inferred from the count of electrons, the spin and the electrode's gain of Bader electrons, where those agree. Other charge states are given if they were found within 0.7 eV in r²SCAN, or 0.35 in HSE06. The electrode's gain is a tenth to four fifths of the charge, since the oxide's polarisation offsets part of it, and its outer layer can take part.", "the_site_in_the_clean_stack_in_r²SCAN": [{"atom": "O224", "bonds_angstrom": ["Hf 2.04", "Zr 2.05", "Hf 2.09"], "bader_charge": -1.32}], "formation_energy_eV": {"HSE06": 5.66, "LAK": 5.92, "r²SCAN": 5.63}, "inferred_charge_state": {"HSE06": "−1", "LAK": "−1", "r²SCAN": "−1"}, "other_charge_states_found_eV_higher": {"HSE06": {"0": 0.12}, "LAK": {"0": 0.14}, "r²SCAN": {"0": 0.12}}, "electron_barrier_of_the_clean_interface_eV": {"HSE06": 0.48, "LAK": 0.12, "r²SCAN": 0.15}, "agreement_of_the_functionals": {"formation_energy": "the same sign in all, with a spread of 0.29 eV, or 5% of its mean size"}, "relaxed_structure": {"HSE06": {"bonds_angstrom": {"Cl375": {"Hf236": 2.41, "Hf233": 2.44, "Zr200": 2.53, "Zr272": 3.06}}, "new_bonds_between_host_atoms_angstrom": {"O176–Zr200": 2.32, "O223–Zr271": 2.82}, "broken_bonds_angstrom": {"Zr200–O209": 2.91, "Zr200–O223": 3.4}, "largest_move_of_a_host_atom_angstrom": {"within 5 Å": 0.9, "beyond": 0.2}, "near_atoms_angstrom": {"Cl375": [0.0, 0.0, 0.0], "Hf236": [2.21, -0.89, 0.36], "Hf233": [-1.06, 2.15, 0.48], "Zr200": [-0.65, -0.98, -2.24], "O209": [-2.23, 0.97, -0.77], "O188": [1.45, -1.03, -1.93], "O259": [0.11, 1.53, 2.21], "O260": [0.99, -1.13, 2.32], "O212": [-2.0, -1.78, -0.84], "O223": [1.14, -2.63, 0.13], "O246": [-2.25, 0.79, 1.75], "O221": [0.56, 2.88, -0.63], "Zr272": [-0.76, -0.3, 2.95], "O248": [-1.8, -1.87, 1.67], "O202": [2.89, 0.81, -0.88], "Hf232": [-3.16, -0.61, 0.45], "O187": [0.5, 0.9, -3.2]}}, "r²SCAN": {"bonds_angstrom": {"Cl375": {"Hf236": 2.4, "Hf233": 2.44, "Zr200": 2.54, "Zr272": 3.02}}, "new_bonds_between_host_atoms_angstrom": {"O176–Zr200": 2.33, "O223–Zr271": 2.8}, "broken_bonds_angstrom": {"Zr200–O223": 3.42}, "largest_move_of_a_host_atom_angstrom": {"within 5 Å": 0.88, "beyond": 0.19}}}, "other_minima_without_the_electronic_search": {"HSE06": [{"eV_higher": 0.12, "bonded_to": "two Hf and one Zr", "spin_in_the_oxide_muB": 0.8}, {"eV_higher": 0.19, "bonded_to": "two Hf and one Zr", "spin_in_the_oxide_muB": 0.9}], "r²SCAN": [{"eV_higher": 0.12, "bonded_to": "two Hf and one Zr", "spin_in_the_oxide_muB": 0.8}, {"eV_higher": 0.17, "bonded_to": "two Hf and one Zr", "spin_in_the_oxide_muB": 0.8}]}, "electrons": {"HSE06": {"oxide_edges_nearest_the_defect_in_the_clean_stack_eV": {"valence": -4.88, "conduction": 0.69}, "those_edges_as_the_layer_of_defects_shifts_them_eV": {"valence": -4.76, "conduction": 0.8}, "peaks_that_it_adds_in_that_gap": [{"eV": -0.84, "state": "filled", "states_on_the_near_atoms": 0.7, "mostly_on": ["Zr200", "O223", "O212"]}], "bader_electrons_gained_by_the_electrode": -0.46, "bader_charges": {"Cl375": -0.69, "Hf236": 2.69, "Hf233": 2.72, "Zr200": 2.31, "Zr272": 2.73}, "their_changes_from_the_clean_stack": {"Hf236": -0.08, "Hf233": -0.06, "Zr200": -0.4, "Zr272": -0.01}, "spin_on_the_near_atoms_muB": 0.0, "shift_of_the_oxide's_bands_eV_by_distance_from_that_interface": {"3 Å": 0.08, "6 Å": 0.12, "10 Å": 0.12, "12 Å": 0.09, "15 Å": 0.06}}, "LAK": {"oxide_edges_nearest_the_defect_in_the_clean_stack_eV": {"valence": -4.22, "conduction": 0.35}, "those_edges_as_the_layer_of_defects_shifts_them_eV": {"valence": -4.13, "conduction": 0.45}, "peaks_that_it_adds_in_that_gap": [{"eV": -0.67, "state": "filled", "states_on_the_near_atoms": 0.7, "mostly_on": ["Zr200", "O223", "O212"]}], "bader_electrons_gained_by_the_electrode": -0.38, "bader_charges": {"Cl375": -0.71, "Hf236": 2.71, "Hf233": 2.73, "Zr200": 2.31, "Zr272": 2.72}, "their_changes_from_the_clean_stack": {"Hf236": -0.07, "Hf233": -0.06, "Zr200": -0.4, "Zr272": -0.01}, "spin_on_the_near_atoms_muB": 0.0, "shift_of_the_oxide's_bands_eV_by_distance_from_that_interface": {"3 Å": 0.06, "6 Å": 0.09, "10 Å": 0.11, "12 Å": 0.08, "15 Å": 0.04}}, "r²SCAN": {"oxide_edges_nearest_the_defect_in_the_clean_stack_eV": {"valence": -4.08, "conduction": 0.37}, "those_edges_as_the_layer_of_defects_shifts_them_eV": {"valence": -3.99, "conduction": 0.46}, "peaks_that_it_adds_in_that_gap": [{"eV": -0.54, "state": "filled", "states_on_the_near_atoms": 0.7, "mostly_on": ["Zr200", "O223", "O212"]}], "bader_electrons_gained_by_the_electrode": -0.36, "bader_charges": {"Cl375": -0.69, "Hf236": 2.65, "Hf233": 2.67, "Zr200": 2.28, "Zr272": 2.69}, "their_changes_from_the_clean_stack": {"Hf236": -0.08, "Hf233": -0.06, "Zr200": -0.39, "Zr272": -0.01}, "spin_on_the_near_atoms_muB": 0.0, "shift_of_the_oxide's_bands_eV_by_distance_from_that_interface": {"3 Å": 0.06, "6 Å": 0.09, "10 Å": 0.1, "12 Å": 0.08, "15 Å": 0.04}}}, "run_times": ["search of the defect's forms with the learned potential PET-MAD (374 atoms): 527 s on 16 vCPUs (AMD EPYC).", "relaxation with r²SCAN, 9 runs (374 atoms): 123 to 3,944 s each on 32 vCPUs (AMD EPYC, AMD EPYC 9755, Intel Xeon).", "single point with r²SCAN, 6 runs (374 atoms): 703 to 3,397 s each on 32 vCPUs (AMD EPYC, AMD EPYC 9755, Intel Xeon).", "relaxations with a learned potential, and not DFT (374 atoms): 10 s on one shared H100.", "single point with HSE06, 2 runs (374 atoms): 544 to 2,319 s each on one H200.", "relaxation with HSE06 (374 atoms): 435 s on one H200.", "relaxation with HSE06, 4 runs (374 atoms): 228 to 304 s each on one H100.", "single point with HSE06, 3 runs (374 atoms): 584 to 604 s each on one H100.", "single point with LAK, 4 runs (374 atoms): 1,137 to 3,884 s each on 32 vCPUs (AMD EPYC, AMD EPYC 9755)."]}